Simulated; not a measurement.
{"formula": "PbMn2Br6", "space_group": "C2/m", "property": "altermagnetism and spin splitting", "method": {"name": "r²SCAN+U+rVV10 (U = 1.7 eV on Mn)", "program": "dft", "known_error": "Its classing of a given order agreed with a second analysis for all 137 antiferromagnets in our tests, so it is as sure as the calculated order and structure."}, "notes": ["The values leave out spin–orbit coupling.", "The remaining notes are on the crystal's structure and ground state.", "In our tests on five chlorides and bromides, the gap in r²SCAN with a U was up to 1.5 eV too narrow.", "With spin–orbit coupling a gap in r²SCAN+U+rVV10 is usually too narrow, so it needn't be nearer the real one than the gap without.", "r²SCAN+U+rVV10 can choose the wrong magnetic order, or give one to a crystal that really has none."], "structure": {"cell": {"a": 16.864, "b": 3.991, "c": 8.116, "beta": 99.77}, "sites": [["Pb", "2a", 0, 0, 0], ["Mn", "4i", 0.3292, 0, 0.6557], ["Br", "4i", 0.1681, 0, 0.5731], ["Br", "4i", 0.1797, 0, 0.119], ["Br", "4i", 0.491, 0, 0.7213]], "relaxed_in": "r²SCAN+U+rVV10 (U = 1.7 eV on Mn)", "starting_structure": "a calculated one from the Alexandria database"}, "values": {"is_altermagnet": false, "largest_spin_moment_within_a_sphere_μB": 4.57}, "ground_state": {"method": "r²SCAN+U+rVV10", "program": "dft", "energy_above_hull_meV_per_atom": 31, "magnetic_order": "antiferromagnetic"}, "notes_on_the_results": {"notes": ["In the calculated order, spins are parallel out to 3.99 Å, and opposed in all of the Mn–Mn pairs at 6.67 Å and in none at 6.86 Å. The real crystal's pattern can be another.", "It isn't an altermagnet, since a translation takes one spin's atoms to the other's, which makes the two spins' bands the same at every k-point. None of the orders that were searched is one."]}}